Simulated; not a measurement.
{"formula": "FeNi3Pd4", "space_group": "C2/m", "property": "magnetic ground state among collinear orders", "method": {"name": "r²SCAN", "program": "dft", "known_error": "On metals of V to Ni other than oxides and halides in our tests, it told rightly whether a magnet has a net moment or is an antiferromagnet in 82 of 96, made strong magnets' net moments 14% too large on average, and gave moments to 13 of 22 that have no magnetic order. Its competing phases and elements may have used any of our builds. Put on one zero, their energies agreed within 0.13 meV per atom in nine of ten, but about one magnetic run in fifty ended in another state."}, "notes": ["The moments are spins alone, and a site's is that within a sphere whose radius is about 0.4 of its atom's shortest bond.", "A label such as Ni1 counts that element's sites, in the structure's order.", "Moments that are too large can reverse the polarisation's sign, as they do in iron.", "r²SCAN puts the magnetic metals Cr, Fe and Co too low in energy beside many of their compounds, so one that has been made can seem unstable, most of all where that element is among its competing phases.", "In our tests r²SCAN made most magnetic metals' net moments too large, a few by over half. A weak moment can be several times too large, and even a large one may not be real."], "caution": "Some of these results are doubtful; see the notes after them.", "values": {"magnetic_order": "ferromagnetic", "kind_of_order_is_decided_in_this_method": true, "net_moment_μB_per_formula_unit": 7.15, "magnetisation_T": 0.79, "site_moments_μB": {"Fe": 3.42, "Ni1": 0.9, "Ni2": 0.94, "Pd1": 0.33, "Pd2": 0.35}, "spin_polarisation_at_fermi_level_percent": -70, "list_of_orders": [{"order": "parallel spins", "energy_meV_per_magnetic_atom": 0}, {"order": "spins opposed in none of the Fe–Fe pairs at 3.82 Å, none at 4.50 Å and 1/4 at 7.03 Å", "energy_meV_per_magnetic_atom": 25}, {"order": "spins opposed in none of the Fe–Fe pairs at 3.82 Å, none at 4.50 Å and half at 7.03 Å", "energy_meV_per_magnetic_atom": 46}, {"order": "spins opposed in none of the Fe–Fe pairs at 3.82 Å, all at 4.50 Å and all at 7.03 Å", "energy_meV_per_magnetic_atom": 55}, {"order": "spins opposed in all of the Fe–Fe pairs at 3.82 Å, half at 4.50 Å and half at 7.03 Å", "energy_meV_per_magnetic_atom": 85}]}, "structure": {"cell": {"a": 8.157, "b": 3.818, "c": 7.629, "beta": 117.99}, "sites": [["Fe", "2a", 0, 0, 0], ["Ni", "2c", 0, 0, 0.5], ["Ni", "4i", 0.4987, 0, 0.7491], ["Pd", "4i", 0.2492, 0, 0.875], ["Pd", "4i", 0.2491, 0, 0.3755]], "relaxed_in": "r²SCAN", "starting_structure": "a calculated one from the Alexandria database"}, "ground_state": {"method": "r²SCAN", "program": "dft", "energy_above_hull_meV_per_atom": 68}, "notes_on_the_results": {"notes": ["By their coarse meshes of k-points, the list's energies can be several meV off.", "The polarisation is averaged over about 0.1 eV, and is negative since it favours the minority spin.", "This is the lowest state found from eight collinear starts. The list's distances and energies, per Fe or Ni atom, are from rougher runs with fewer k-points, on the structure relaxed from parallel spins. With the two compared states relaxed and with the full k-points, the best other state of short period (spins opposed in none of the pairs at 3.82 Å, none at 4.50 Å and half at 7.03 Å) lies 44 meV per Fe or Ni atom higher. An order that turns over less often, as with two layers up and two down, or unevenly, as with one spin in four, lies closer to parallel spins, at +24 meV per Fe or Ni atom with the full k-points, but isn't counted as the best other state. The list leaves out further states, from +63 up."]}}